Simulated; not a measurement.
{"material": "amorphous Zn₆₆Si₂₂Ga₁₂ oxide", "nominal_atomic_percent": {"Ga": 5.26, "O": 56.14, "Si": 9.65, "Zn": 28.95}, "how_its_cells_were_made": "The learned potential PET-MAD-S 1.6 cooled 6 melts of about 99 atoms (starting temperature 3400 to 3900 K) at 75 to 86 K/ps, with its pressure corrected to DFT's, to 45% of their starting temperature, and then to 300 K in a few ps. VASP, in r²SCAN+rVV10 without spin, then relaxed each glass's atoms and volume at 0 K. Springs kept the hot anions from pairing. So fast a quench leaves more disorder than a real glass has, and the composition may really crystallise or unmix.", "cell": "Number 6 of 6. One cell's values scatter about the glass's.", "atoms_in_the_cell": {"Ga": 6, "O": 59, "Si": 10, "Zn": 30}, "structure": {"method": "A learned potential's quench, last relaxed in r²SCAN+rVV10 by our DFT code.", "cubic_cell_side_angstrom": 11.079, "positions_angstrom": {"Ga": [[2.76, 7.59, 9.99], [5.29, 1.58, 9.7], [4.8, 5.49, 10.18], [2.97, 7.4, 6.32], [10.32, 4.36, 9.16], [0.66, 2.4, 1.77]], "O": [[9.69, 2.44, 9.27], [8.51, 3.03, 0.78], [8.94, 10.66, 10.49], [5.96, 9.8, 6.62], [0.95, 7.01, 3.43], [1.09, 2.12, 5.39], [3.5, 0.59, 1.04], [0.17, 5.92, 8.77], [1.27, 7.42, 0.02], [6.16, 1.75, 0.23], [9.92, 8.33, 6.03], [4.54, 7.3, 10.82], [9.88, 5.01, 10.85], [6.21, 5.89, 3.22], [7.11, 6.75, 7.4], [7.22, 3.23, 3.65], [8.84, 4.8, 8.08], [4.69, 1.97, 6.25], [5.63, 0.74, 3.56], [2.63, 0.41, 4.29], [2.91, 5.59, 9.73], [6.34, 8.67, 9.45], [5.88, 4.72, 5.94], [9.19, 7.61, 9.61], [8.81, 5.36, 5.45], [6.7, 5.37, 10.62], [10.98, 1.58, 0.3], [8.66, 5.46, 1.99], [3.27, 6.34, 4.64], [8.19, 2.84, 6.41], [2.77, 9.26, 2.04], [2.2, 3.85, 6.92], [8.04, 10.9, 4.62], [3.75, 2.48, 9.29], [2.79, 9.54, 10.51], [4.43, 4.38, 0.63], [2.25, 3.12, 1.18], [4.06, 3.34, 3.17], [4.85, 7.14, 6.39], [0.6, 0.68, 9.02], [2.79, 0.23, 7.41], [10.67, 3.88, 6.55], [0.55, 9.32, 8.21], [5.07, 9.69, 0.65], [1.24, 4.56, 4.48], [5.19, 5.27, 8.37], [0.4, 1.14, 3.0], [3.22, 8.05, 8.22], [8.77, 10.92, 7.66], [10.7, 3.85, 2.1], [7.02, 7.99, 0.75], [5.03, 8.94, 3.9], [2.64, 5.43, 2.33], [0.87, 3.35, 9.55], [6.71, 2.57, 8.8], [1.31, 6.64, 6.55], [5.37, 0.02, 8.84], [0.19, 10.76, 5.23], [2.27, 8.87, 5.41]], "Si": [[1.03, 3.66, 5.81], [0.09, 1.94, 9.81], [3.47, 10.1, 0.82], [5.74, 5.92, 7.02], [1.05, 0.82, 4.42], [5.72, 8.45, 10.95], [9.47, 4.3, 1.2], [3.41, 4.05, 1.86], [9.06, 4.2, 6.56], [2.01, 5.8, 3.79]], "Zn": [[5.04, 7.11, 4.07], [0.49, 7.93, 5.08], [10.71, 6.8, 10.49], [8.55, 7.12, 6.26], [3.3, 9.7, 3.91], [5.26, 1.07, 1.74], [10.18, 10.37, 8.95], [6.31, 10.09, 4.6], [4.14, 1.66, 4.38], [8.36, 1.72, 8.03], [5.07, 8.59, 7.87], [2.15, 10.55, 9.08], [1.63, 7.77, 1.8], [8.11, 4.9, 3.74], [7.47, 1.52, 4.16], [7.05, 10.32, 8.26], [5.59, 4.19, 4.02], [6.97, 3.44, 10.72], [6.92, 6.15, 1.42], [11.04, 7.57, 7.76], [8.86, 1.26, 0.21], [2.66, 3.63, 10.34], [4.68, 0.12, 6.98], [7.83, 6.26, 9.22], [8.36, 8.9, 10.73], [1.44, 10.17, 6.63], [9.4, 10.35, 5.81], [3.07, 2.21, 7.49], [6.11, 3.08, 7.0], [1.92, 5.38, 8.07]]}}, "density": {"method": "The volume that VASP's r²SCAN+rVV10 gave after the learned potential's quench.", "known_error": "It was 4% from the measured density (root mean square) in 45 oxide glasses and dense films.", "g_per_cm3": 4.4}, "thermal_conductivity": {"method": "Calculated by the harmonic theory of Allen and Feldman, in r²SCAN+rVV10 without spin, by our plane-wave PAW DFT code. That relaxed the cell's atoms again at its volume, to 0.003 eV/Å, and found its force constants by perturbation theory, at 500 eV and Γ. They were interpolated to 4×4×4 wavevectors, with the long-ranged forces of the Born charges. A mode's diffusivity sums its couplings to the others by the heat flux, and we gave that sum's delta function a Gaussian's standard deviation of 1.1 meV, which is four spacings of the lower half of the modes. The modes have Bose–Einstein statistics, and the structure is frozen at every temperature. Anharmonicity, the long free paths of sound waves, any electrons' heat and a film's interfaces are left out.", "known_error": "It usually reads low, and it failed its check on films. For about 55 bulk oxide glasses at room temperature, it gave a median 0.8 of the measured value, and 0.65 to 1.1 for eight in ten. About a quarter of those were measured as diffusivities, which we multiplied by our own heat capacities. For 19 oxide and nitride films the median was 0.8 too, but that range was 0.5 to 1.6, and it predicted the changes between one laboratory's films no better than assuming none. In–Zn and In–Ga–Zn oxides read 0.45 to 0.75, and no oxide of Hf or Zr could be checked. Other temperatures are nearly unchecked, and the cold values can be much lower still, as Si₃N₄'s was at 100 K.", "at_300_k_w_per_m_k": 0.636, "along_x_y_and_z_at_300_k_w_per_m_k": [0.598, 0.661, 0.651], "by_temperature_w_per_m_k": {"100 K": 0.391, "150 K": 0.495, "200 K": 0.561, "250 K": 0.605, "300 K": 0.636, "400 K": 0.675, "500 K": 0.697, "600 K": 0.711}}, "dielectric_response": {"method": "Perturbation theory in r²SCAN+rVV10 by our DFT code, on a shifted 2×2×2 mesh, with the ions' part from the harmonic modes at Γ. One soft mode can dominate that part in a cell.", "known_error": "These weren't themselves checked against measurements. In 356 oxide cells both constants were a median 2% above those of a method in VASP, whose static constant erred by about 25% against measured oxides. That one was 1.6 to 1.8 times too high for five of nine films with much La or Zr, and only 0.4 to 0.6 of the four highest measured constants, those of Nb₂O₅, SrTa₂O₆, LaLuO₃ and a bismuth borate.", "electronic_dielectric_constant": 3.26, "static_dielectric_constant": 8.94, "mean_born_charges_e": {"Ga": 2.87, "O": -1.85, "Si": 3.2, "Zn": 2.0}}, "run_times": ["r²SCAN+rVV10 relaxation, perturbation theory with a field and Allen–Feldman sums in our DFT code (105 atoms): 642 s on 16 vCPUs (AMD EPYC)."]}